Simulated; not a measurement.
{"formula": "Cs2PbNp2Se6", "space_group": "C2/m", "property": "electric field gradients and quadrupole couplings", "method": {"name": "r²SCAN+rVV10", "program": "dft", "known_error": "In our tests on 74 crystals, none a known magnet or with a U, 83 quadrupole couplings lay typically 10% from the measured ones, but small ones can be far off, and in four salts with nearly degenerate d orbitals Fe's Mössbauer splittings were mostly 1.6 to 3 times too large."}, "notes": ["The gradients are for atoms at rest. Vzz is the tensor's principal value of largest size. A coupling is the size of eQVzz/h, for the isotope's tabulated quadrupole moment Q (Stone, IAEA, INDC(NDS)-0833, 2021). A site's number counts its element's sites in the structure's order.", "Spin–orbit coupling is left out, which can move the gradients at and beside Pb and Np. In our tests it moved some heavy elements' by next to nothing, and Bi's in Bi₂Se₃ by over half.", "We haven't compared a gradient at Pb with measurement, so the known error doesn't cover it.", "The gradients are those of the magnetic state, whose order, uneven filling of the orbitals or slight distortion can give a site a gradient or an asymmetry that the structure's symmetry forbids. Where it makes a site's atoms differ, the largest is given. An NQR line leaves out the hyperfine field of that order, which would split it.", "The remaining notes are on the crystal's structure and ground state.", "A partly filled 5f shell has several states in r²SCAN, and a calculation can end in one that is up to 0.1 eV per atom above the lowest, with another gap and another ranking of the magnetic orders.", "The ground state's moments on neptunium are the spins alone, without the orbital moments that spin–orbit coupling brings. The real moments on neptunium, and their order, may be quite different, or they may vanish.", "r²SCAN puts the filled 5f levels of neptunium too high and the empty ones too low, so the real gap may be much wider than r²SCAN's. The ground state leaves out spin–orbit coupling, which may narrow or close its gap.", "r²SCAN+rVV10 can choose the wrong magnetic order, or give one to a crystal that really has none."], "structure": {"cell": {"a": 7.349, "b": 12.794, "c": 8.69, "beta": 104.97}, "sites": [["Cs", "4g", 0, 0.1574, 0], ["Pb", "2c", 0, 0, 0.5], ["Np", "4h", 0, 0.334, 0.5], ["Se", "4i", 0.3028, 0, 0.312], ["Se", "8j", 0.2351, 0.1794, 0.6858]], "relaxed_in": "r²SCAN+rVV10", "starting_structure": "a calculated one from the Alexandria database"}, "values": {"sites": {"Cs": {"Vzz_1e21_V_per_m2": -9.83, "asymmetry": 0.35, "Vzz_axis": "at 41° to its shortest bond (to Se)", "isotope": "133Cs", "quadrupole_coupling_size_MHz": 0.815, "highest_NQR_line_MHz": 0.172}, "Pb": {"Vzz_1e21_V_per_m2": -2.26, "asymmetry": 0.21}, "Np": {"Vzz_1e21_V_per_m2": null}, "Se1": {"Vzz_1e21_V_per_m2": 6.12, "asymmetry": 0.22}, "Se2": {"Vzz_1e21_V_per_m2": 5.99, "asymmetry": 0.29}}}, "ground_state": {"method": "r²SCAN+rVV10", "program": "dft", "energy_above_hull_meV_per_atom": 0, "magnetic_order": "antiferromagnetic"}, "notes_on_the_results": {"notes": ["In 10²¹ V/m², Vzz comes out as +8.03 (asymmetry 0.18) at Np. That isn't given as a value, since the f shell may be partly filled, and this calculation can't be relied on for which of its orbitals are filled."]}, "run_times": {"this_property": ["r²SCAN+rVV10 single point with electric field gradients, 2 runs (44 atoms, 30 k-points, spin-polarised): 17 to 18 min each on 16 vCPUs (Intel Xeon)."]}}